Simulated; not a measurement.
{"formula": "Ti5FeSb2", "space_group": "I4/mcm", "property": "surface energy and work function", "of": {"face": "(1 0 1)", "termination": "Ti, with Sb at 0.42 Å beneath it as cut"}, "method": {"name": "r²SCAN on a slab", "program": "dft", "known_error": "In our r²SCAN tests on four faces of Fe and Ni, work functions were 0.25 to 1.0 eV too low, and Fe's mean surface energy matched measurement; other magnets' are untested."}, "notes": ["The slab was started in the crystal's magnetic order, and no other was tried at the face.", "The surface stress is rough: in our test on one face of a metal, it went from 0.8 to 1.9 N/m with the mesh and the thickness.", "The moments are sizes, for each element's outermost atoms, however deep those lie. Each is within a sphere whose radius is about 0.4 of its atom's shortest bond, so a change in that bond at the face changes the value by that alone.", "The cut breaks 24.7 Ti–Ti (2.55 to 3.41 Å), 19.8 Ti–Sb (2.73 to 3.04 Å), 6.6 Ti–Fe (2.62 Å) and 1.6 Fe–Fe (2.55 Å) bonds per nm², for the two new faces together.", "The slab is bare and stoichiometric. A learned potential (PET-OMat) chose its cut and starting positions, from which r²SCAN relaxed it. A reconstruction may have been missed, and no other thickness was tried.", "The values leave out spin–orbit coupling.", "The remaining notes are on the crystal's structure and ground state.", "r²SCAN puts the magnetic metals Cr, Fe and Co too low in energy beside many of their compounds, so one that has been made can seem unstable, most of all where that element is among its competing phases.", "r²SCAN can give a metal moments that are too large, or that the real one lacks, and can choose the wrong order."], "caution": "The crystal's structure or ground state is in some doubt; see the notes after the results.", "structure": {"cell": {"a": 10.438, "c": 5.104}, "sites": [["Ti", "4b", 0, 0.5, 0.25], ["Ti", "16k", 0.0725, 0.2064, 0], ["Fe", "4a", 0, 0, 0.25], ["Sb", "8h", 0.1636, 0.6636, 0]], "relaxed_in": "r²SCAN", "starting_structure": "a calculated one from the Materials Project", "slab": {"atoms": 48, "thickness_A": 13.8, "surface_cell": {"a": 7.81, "b": 7.81, "gamma": 83.9}}}, "values": {"surface_energy_J_per_m2": 1.62, "work_function_eV": 3.69, "tensile_surface_stress_averaged_over_directions_N_per_m": 1.2, "outer_atoms_move_out_from_slab_middle_A": {"Ti": -0.23}, "moment_within_spheres_of_topmost_atoms_μB": {"Fe": 2.06}, "their_moment_within_spheres_in_the_crystal_μB": {"Fe": 2.29}}, "ground_state": {"method": "r²SCAN", "program": "dft", "energy_above_hull_meV_per_atom": 31, "magnetic_order": "ferromagnetic", "kind_of_order_is_decided_in_this_method": false}, "notes_on_the_results": {"notes": ["The remaining notes are on the crystal's structure and ground state.", "The magnetic order is undecided, since the lowest states are too close to rank with confidence."]}, "run_times": {"this_property": ["The learned potential PET-OMat, first guess at the structure, which DFT may not use (16 atoms): 9 s on 4 vCPUs (AMD EPYC).", "The learned potential PET-OMat, screening and relaxations of candidate slabs, 3 runs (at most 96 atoms): from 82 s (1 face) to 3.5 min (12 faces) on 16 vCPUs, summing to 6.4 min.", "r²SCAN relaxation in a fixed cell (32 atoms, 32 k-points, spin-polarised, cell with vacuum, 6 steps): 7 s on one H100 GPU.", "r²SCAN single point (32 atoms, 66 k-points, spin-polarised, cell with vacuum): 1.7 min on 16 vCPUs (AMD EPYC).", "r²SCAN single point, 2 runs (16 atoms, spin-polarised): 7 s (1,089 k-points) and 8 s (858 k-points) on one H100 GPU.", "r²SCAN relaxation in a fixed cell, 2 runs (spin-polarised, cell with vacuum): 4.4 min (32 atoms, 64 k-points, 6 steps) and 4.6 min (48 atoms, 25 k-points, 7 steps) on 16 vCPUs (AMD EPYC).", "r²SCAN single point, 3 runs (spin-polarised): from 89 s (16 atoms, 735 k-points) to 3.7 min (48 atoms, 49 k-points, cell with vacuum) on 16 vCPUs (AMD EPYC), summing to 8.2 min.", "Together these used 6.7 vCPU-hours and 23 s of an H100.", "These runs were for 3 cuts of its faces together."]}}